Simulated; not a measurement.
{"formula": "Ba2CeHgSe5", "space_group": "Cmc2_1", "property": "orbital make-up of the electronic states", "method": {"name": "r²SCAN+rVV10, with Löwdin's projections of the states", "program": "our DFT code", "known_error": "In our tests on 61 crystals, our DFT code and VASP agreed within 0.05 eV on a centre and 1 point on a share nine times in ten, but another choice of orbitals often changes a share by 10 to 60% of itself, and typically moves a centre by 0.1 eV, or by 0.3 for an early metal's d and 0.7 for a metal's p."}, "notes": ["Our DFT code projects the states on free atoms' orbitals, made orthogonal by Löwdin's method, and our own script averages over energy, so counts and shares are approximate.", "A shell's centre is the mean energy of the middle 80% of its filled states, over all its element's atoms, and its marks are the means around their 10% and 90% points. Its count includes its share of the bonds, so a formally empty shell has one too.", "Energies are from the valence-band top, and states are counted down to −12 eV, or −17 for Ba 5p, Ce 5d, Hg 5d and Se 4p. A shell may have gaps between its marks, so its centre is a mean and needn't be a level. Weight in a distant band can pull a mark far out, and the centre too.", "The shares of the highest filled and the lowest empty state are means over any states that are degenerate with them. Those within 0.3 eV can differ, since a flatter band nearby can outweigh that state.", "The rest of the states lies in shells that aren't named, such as most elements' outer s, or in no orbital, as between the atoms. Most metals' empty p shells aren't projected on, so their neighbours' counts and shares take in part of that weight.", "The empty d shell of Ba is projected on for the shares, and not for the counts.", "The d shells of Ba and Ce are wide enough to take in part of the neighbours' states, so their weight in the filled states can be too high.", "These states are calculated without spin–orbit coupling, which would split Ba 5p, Ce 4f, Hg 5d and Se 4p.", "The remaining notes are on the crystal's structure and ground state.", "r²SCAN leaves the 4f electron of trivalent Ce at the Fermi level, which can make an insulator a metal. A partly filled 4f shell has several states in r²SCAN, and a calculation can end in one that is up to 0.1 eV per atom above the lowest.", "Without spin–orbit coupling, a narrow gap in r²SCAN+rVV10 of a compound of Sb, Te, Hg or Tl can be too wide as well as too narrow.", "With spin–orbit coupling a gap in r²SCAN+rVV10 is usually too narrow, so it needn't be nearer the real one than the gap without."], "caution": "The crystal's structure or ground state is in some doubt; see the notes after the results.", "structure": {"cell": {"a": 4.344, "b": 18.699, "c": 13.22}, "sites": [["Ba", "4a", 0, 0.1138, 0], ["Ba", "4a", 0, 0.1263, 0.3731], ["Ce", "4a", 0, 0.2049, 0.6759], ["Hg", "4a", 0, 0.4594, 0.2412], ["Se", "4a", 0, 0.0534, 0.6287], ["Se", "4a", 0, 0.2912, 0.0336], ["Se", "4a", 0, 0.3051, 0.3212], ["Se", "4a", 0, 0.3539, 0.6837], ["Se", "4a", 0, 0.4961, 0.9235]], "relaxed_in": "r²SCAN+rVV10", "starting_structure": "a calculated one from the Alexandria database"}, "values": {"filled_shells": {"Ba 5p": {"electrons_per_atom": 6.0, "centre_eV": -12.39, "lower_mark_eV": -13.0, "upper_mark_eV": -11.3}, "Ce 5d": {"electrons_per_atom": 2.2, "centre_eV": null, "lower_mark_eV": null, "upper_mark_eV": -1.3}, "Ce 4f": {"electrons_per_atom": 1.0, "centre_eV": -1.02, "lower_mark_eV": -1.9, "upper_mark_eV": -0.5}, "Hg 5d": {"electrons_per_atom": 9.9, "centre_eV": -6.44, "lower_mark_eV": -6.8, "upper_mark_eV": -5.6}, "Se 4p": {"electrons_per_atom": 4.9, "centre_eV": -1.72, "lower_mark_eV": -3.5, "upper_mark_eV": -0.7}}, "shares_within_0.3_eV_of_the_valence_band_top_percent": {"Se 4p": 79, "Ce 4f": 7, "Hg 5d": 5, "Ba 5d": 4, "Ce 5d": 2, "the rest": 3}, "shares_within_0.3_eV_of_the_conduction_band_bottom_percent": {"Ce 4f": 96, "Se 4p": 2, "Ba 5d": 1, "Ce 5d": 1}, "shares_of_the_highest_filled_state_percent": {"Se 4p": 76, "Ce 4f": 11, "Hg 5d": 6, "Ba 5d": 4, "Ce 5d": 1, "the rest": 2}, "shares_of_the_lowest_empty_state_percent": {"Ce 4f": 99}}, "ground_state": {"method": "r²SCAN+rVV10", "program": "our DFT code", "energy_above_hull_meV_per_atom": 0, "magnetic_order": "none"}, "notes_on_the_results": {"notes": ["Part of Ce 5d lies far down, among the s bands, which pull its lower mark down to −11.7 eV, and can pull its centre too, which comes out at −3.25 eV, so neither is given as a value.", "The highest energy at which Ba 5p holds most of the states is −12.15 eV, and the next band begins 0.05 eV above that.", "The remaining notes are on the crystal's structure and ground state.", "The ground state's band edges weren't searched for again with spin–orbit coupling, so its gap with that may be too wide.", "Its Ce comes out tetravalent, with no moment, which is doubtful in a compound without N, O, F or Cl: in our tests Ce was trivalent in all 30 such compounds that had a gap and a measured structure, though most of their formulas ask for that. So the real crystal, if it exists, may have moments on Ce, and then a narrower gap or none, whatever the method's usual error."]}, "run_times": {"this_property": ["Our DFT code, r²SCAN+rVV10 single point with density of states, 2 runs (18 atoms, 147 k-points, 845-point k-mesh for the density of states): 8.3 to 11 min each on 16 vCPUs (Intel Xeon).", "Of these, the runs added for the analysis of the shells (methods run: r²SCAN+rVV10) used 2.9 vCPU-hours.", "Of these, the runs added for the analysis of the band edges (methods run: r²SCAN+rVV10) used 2.2 vCPU-hours.", "A calculation may also rest on runs that weren't added for it."]}}